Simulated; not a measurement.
{"film": "amorphous SiBCN with 8% H", "gas": "Kr", "method": "Plane-wave PAW DFT in VASP 6.6.1, at Γ, in fixed periodic cells with one neutral molecule or atom of the gas. The learned potential PET-MAD-S 1.6, with D3, proposed the sites and paths, and chose the optimiser's steps. Any structure here was then relaxed on r²SCAN+rVV10's own forces, with a cutoff of 400 eV and VASP's standard PAW datasets for most non-metals. Those settings also gave the vibrations, and leave multiple bonds such as N₂'s about 1% too long. Energies are single points at those structures, with more accurate datasets and a cutoff of 600 eV, in r²SCAN+rVV10, rev-vdW-DF2, PBE0-D3(BJ) and r²SCAN. The last lacks long-range dispersion, and any of them may prefer another site or path than the first's. Spin is assumed to be absent. Energies have no zero-point or thermal term, unless they say so.", "cells": "The film is modelled by 5 periodic cells, with no surface, which were chosen from 12 for a low energy and a wide gap. Each was built from chosen groups, with no dangling bond, by Wooten, Winer and Weaire's bond switching on our own rough springs, at a chosen 2.3 g/cm³, so its chemistry is assumed, and a deposited film has more defects. The learned potential PET-MAD-S 1.6 then relaxed each, with or without a brief anneal, and kept whichever of 20 or more local disturbances lowered it, and r²SCAN+rVV10 relaxed it to zero stress. Relaxing them broke a few bonds in four of the five, so their gaps may be those of defects. This case tried 5 of them, with their atoms relaxed again in VASP.", "check_against_measurements": "This case has no verdict of its own. r²SCAN+rVV10's medians, with zero-point energy, were compared with measurements by marks that were set beforehand. Plain, melt-quenched amorphous SiO₂ passes, against silica glass. For He, Ne, H₂, O₂, Ar and N₂ the barriers to diffusion are off by 0.11 eV (14%) on average, and the permeabilities, at 200 to 1,000 °C, by a factor of 5. With Kr too, the permeabilities' activation energies are off by 0.16 eV (19%). Ar's barriers are too high, and O₂'s and N₂'s too low. SiO₂ of ordinary density that was built by bond switching is too open: its permeabilities are about 30 times too high, and their activation energies just miss their mark of 25%. A looser set of four barriers to diffusion, whose real films may differ from these cells, is off by 44%, and misses its mark of 35%. He's in amorphous ZrSiO₄ is within 1%, and water's is too low by under 10% in SiO₂ and by about a quarter in porous SiCOH, but H₂'s in hydrogenated carbon is six times too high. Against membranes that probably have pores or defects, with no mark, the activation energies of He and H₂ in SiC:H are six to eight times too high, and in the most methylated SiCOH, He's is about 20% too high and CO₂'s a third of the measured one. So a deposited film may pass a gas far more easily than these cells do.", "known_errors": "These are of the barrier to permeation in r²SCAN+rVV10, with percentages of the values' mean size. A case's cells scatter by 0.42 eV (37%) on average, as a standard deviation, so a median of five is itself rough. In cells of 22 films, nearly all of light elements, eight k-points or single points in a second code (our DFT code) each moved it by under 0.01 eV (under 1%) on average. Relaxing at the final settings moved it by 0.02 eV (1%), mostly through one cell that fell by a fifth. In the learned potential, eight copies of the cell with one molecule lowered it by 0.04 eV (3%) on average, and by up to 0.12 eV, in the 20 that converged. A harder search from another seed gave the same value, to 0.03 eV, in 24 of 28 cells, a lower one in two, a higher one in one, and no path in one. ", "film_alone": {"atoms_in_a_cell": {"Si": 28, "B": 24, "N": 54, "C": 8, "H": 10}, "density_g_per_cm3": 2.39, "median_gap_at_Γ_eV": {"r²SCAN+rVV10": 2.67, "rev-vdW-DF2": 2.27, "PBE0-D3(BJ)": 4.09, "r²SCAN": 2.69}}, "definitions": "A cell's path is the lowest that was found on which the gas can go on without end, in any one direction, through the periodic film. A window is a narrow place between two voids, and a top is a maximum of the energy along a path. The barrier to permeation is the highest top's energy minus the free gas's, and is negative where the whole path lies below that. The barrier to diffusion is that top's energy minus the cell's lowest site's, for a gas that has come to equilibrium among the sites. The gas has to stay whole, with no new covalent bond, though it may bind to a metal's ion, and H₂O, NH₃, HF and H₂ to any cation. Nothing here includes pinholes, cracks, grain boundaries, pores wider than a cell or transport after a reaction, any of which can carry far more in a real film. The potential searched the windows, dropping any hop in which the gas reacts, and it alone shows that a path joins up. DFT converged those of its tops that could be the highest, and their rivals, and then relaxed to both sides of the highest. A ring is a loop of the film's bonds at that top. The gas is followed in straight lines from the top to the minima on both sides, and may cross the smallest ring well before or after the top, which counts only if that ring is still whole. A larger ring is also named if one was found around the gas at the top. A top's lowest vibration is taken for the one along the path, and is left out. The gas's vibrations are harmonic, with the film held. One whose force constant is negative or under 0.05 eV/Å² is listed as soft, and is raised to that wherever it's used. The film's strain energy is that of its atoms as they stand, with the gas taken away, minus the relaxed film's. Two of the film's atoms count as bonded up to 0.33 Å beyond their covalent radii's sum, but not a metal to a metal, Si or Ge, nor two cations that only share an edge. A bond is listed as broken or made only if their distance also changes by more than 0.5 Å.", "cells_with_a_value": 5, "median_barrier_to_permeation_eV": {"r²SCAN+rVV10": 2.2, "rev-vdW-DF2": 2.29, "PBE0-D3(BJ)": 2.03, "r²SCAN": 2.51}, "methods_with_dispersion_agree_on_that": {"on_the_sign": true, "spread_eV": 0.26, "as_a_percent_of_r²SCAN+rVV10's": 12}, "median_barrier_to_diffusion_eV": {"r²SCAN+rVV10": 2.49, "rev-vdW-DF2": 2.55, "PBE0-D3(BJ)": 2.32, "r²SCAN": 2.5}, "r²SCAN+rVV10's_medians_with_the_gas's_zero-point_energy_eV": {"permeation": 2.22, "diffusion": 2.5}, "rough_permeability": {"about": "By transition-state theory at each cell's highest top alone: (kT/h) × (q_top/q_gas) × exp(−E/kT) × L²/(3V) ÷ RT. E is the barrier to permeation with no zero-point energy, L the path's repeat and V the cell's volume. q_top is the partition function of the gas's vibrations there, less the lowest, and q_gas the free ideal gas's in a unit volume, both from the bottoms of their wells. Every method takes r²SCAN+rVV10's vibrations. For a dilute gas, the flux through a film is this times the difference in pressure, divided by the thickness. It leaves out other paths and tops, tunnelling, the film's own motion and any change in the film on heating. It's therefore uncertain by a power of ten at best, and by many where the barrier is high, the film is cold or the cells differ. At 25 °C the median cell's lowest site would be half full at about 1e5 Pa, above which the gas isn't dilute and this may not hold.", "median_log10_of_mol_per_m_s_Pa": {"25 °C": {"r²SCAN+rVV10": -52.0, "rev-vdW-DF2": -53.5, "PBE0-D3(BJ)": -49.1, "r²SCAN": -57.2}, "200 °C": {"r²SCAN+rVV10": -38.1, "rev-vdW-DF2": -39.0, "PBE0-D3(BJ)": -36.3, "r²SCAN": -41.4}, "400 °C": {"r²SCAN+rVV10": -31.0, "rev-vdW-DF2": -31.7, "PBE0-D3(BJ)": -29.8, "r²SCAN": -33.4}}, "r²SCAN+rVV10's_in_each_cell": {"25 °C": [-52.0, -33.2, -71.8, -112.2, -48.8], "200 °C": [-38.1, -26.2, -50.6, -76.2, -36.1], "400 °C": [-31.0, -22.7, -39.8, -57.9, -29.6]}}, "by_cell": {"cell 1": {"search": "The potential tried 71 windows and relaxed 6 hops among 38 sites, in 7,685 force calls. The path repeats after 11.1 Å. DFT was run at 1 of its 5 tops, and at 0 of rival paths.", "highest_top": {"energy_above_the_free_gas_eV": {"r²SCAN+rVV10": 2.2, "rev-vdW-DF2": 2.29, "PBE0-D3(BJ)": 2.03, "r²SCAN": 2.51}, "r²SCAN+rVV10": {"it_is": "a converged saddle", "zero-point_energy_above_the_free_gas's_eV": 0.02, "gas's_wavenumbers_per_cm": [110, 220], "nearest_contacts_Å": "Kr···H 2.37, Kr···N 2.66, Kr···N 2.70, Kr···N 2.82, Kr···N 2.88, Kr···Si 2.94", "gas's_Bader_charge": 0.0, "from_its_centre_to_the_untouched_film's_nearest_atom_Å": 1.94, "film's_largest_move_Å": "H 0.75", "film's_strain_energy_eV": 0.79, "film's_bonds_changed": "none", "film's_atoms_within_4_Å_of_that_centre": "H 1.77 -0.05 -1.57; N 1.58 1.62 1.40; N -1.65 -1.57 -1.45; N -2.74 -0.17 0.68; N 2.67 0.04 -1.10; Si -2.38 -1.73 0.07; Si 2.68 1.35 0.10; B -2.00 -0.50 -2.32; N -1.35 -2.73 0.96; H -1.47 2.39 1.60; N -0.86 3.05 1.12; B -3.32 0.68 -0.32; B -2.86 -0.02 2.12; Si 1.48 1.04 3.06; Si 0.69 3.01 1.79; H 2.02 -2.13 -2.11; N -2.07 -0.89 2.92; C -3.15 0.42 -1.87; N 0.62 -0.34 3.63; H 0.98 -1.25 3.37"}}, "barrier_to_diffusion_eV": {"r²SCAN+rVV10": 2.49, "rev-vdW-DF2": 2.55, "PBE0-D3(BJ)": 2.32, "r²SCAN": 2.46}, "the_step_across_that_top_in_r²SCAN+rVV10": {"gas's_move_Å": 6.1, "film's_largest_move_Å": 0.3, "smallest_ring_found_that_the_gas_passes_through": "Si₈B₃N₁₁", "top_above_the_minima_on_its_two_sides,_at_the_relaxations'_settings_eV": [2.45, 2.48]}}, "cell 2": {"search": "The potential tried 71 windows and relaxed 7 hops among 22 sites, in 7,209 force calls. The path repeats after 11.1 Å. DFT was run at 2 of its 3 tops, and at 0 of rival paths.", "highest_top": {"energy_above_the_free_gas_eV": {"r²SCAN+rVV10": 1.1, "rev-vdW-DF2": 1.22, "PBE0-D3(BJ)": 1.01, "r²SCAN": 1.41}, "r²SCAN+rVV10": {"it_is": "a converged saddle", "zero-point_energy_above_the_free_gas's_eV": 0.02, "gas's_wavenumbers_per_cm": [90, 190], "nearest_contacts_Å": "Kr···H 1.94, Kr···H 2.66, Kr···Si 2.85, Kr···N 2.94, Kr···N 2.96, Kr···N 3.03", "gas's_Bader_charge": 0.02, "from_its_centre_to_the_untouched_film's_nearest_atom_Å": 1.68, "film's_largest_move_Å": "H 0.27", "film's_strain_energy_eV": 0.32, "film's_bonds_changed": "none", "film's_atoms_within_4_Å_of_that_centre": "H -0.77 0.34 1.75; H 1.97 -1.77 0.27; Si -0.39 -0.01 -2.82; N -1.09 0.62 2.66; N -0.28 -1.73 -2.38; N 1.96 -2.23 -0.64; B 2.53 0.45 -1.67; N 0.68 3.01 -0.47; H -1.08 -2.91 0.58; Si 0.46 -2.90 -1.23; N -2.12 0.52 -2.33; C 1.47 0.55 -2.84; B 2.03 2.55 -0.08; N 2.82 1.52 -0.74; N 0.03 2.82 1.85; B -0.24 3.42 0.53; N -0.41 -3.51 0.10; B -0.68 1.99 2.88; B 2.91 -1.88 -1.65; H 0.70 3.55 -1.34; Si -2.11 -0.70 3.21; N -2.44 -2.13 2.27"}}, "barrier_to_diffusion_eV": {"r²SCAN+rVV10": 1.42, "rev-vdW-DF2": 1.5, "PBE0-D3(BJ)": 1.33, "r²SCAN": 1.4}, "the_step_across_that_top_in_r²SCAN+rVV10": {"gas's_move_Å": 3.7, "film's_largest_move_Å": 1.1, "smallest_ring_found_that_the_gas_passes_through": "Si₅B₄CN₈", "top_above_the_minima_on_its_two_sides,_at_the_relaxations'_settings_eV": [0.15, 1.41]}}, "cell 3": {"search": "The potential tried 71 windows and relaxed 16 hops among 42 sites, in 11,789 force calls. The path repeats after 11.2 Å. DFT was run at 1 of its 5 tops, and at 0 of rival paths.", "highest_top": {"energy_above_the_free_gas_eV": {"r²SCAN+rVV10": 3.37, "rev-vdW-DF2": 3.41, "PBE0-D3(BJ)": 3.1, "r²SCAN": 3.69}, "r²SCAN+rVV10": {"it_is": "a converged saddle", "zero-point_energy_above_the_free_gas's_eV": 0.02, "gas's_wavenumbers_per_cm": [130, 200], "nearest_contacts_Å": "Kr···H 2.46, Kr···N 2.75, Kr···N 2.76, Kr···N 2.79, Kr···H 2.80, Kr···N 2.81", "gas's_Bader_charge": -0.01, "from_its_centre_to_the_untouched_film's_nearest_atom_Å": 1.44, "film's_largest_move_Å": "H 1.19", "film's_strain_energy_eV": 2.04, "film's_bonds_changed": {"made": {"B–N": 1}}, "film's_atoms_within_4_Å_of_that_centre": "H 1.07 1.99 -0.99; N -2.54 -0.65 -0.84; N 1.80 2.07 -0.28; N 2.66 -0.84 -0.13; H -1.57 0.02 2.31; N -1.98 0.84 1.82; N -1.18 -2.63 -0.28; B -2.81 0.05 0.69; B -1.90 -1.84 -1.25; B 2.26 -1.84 0.93; B 0.18 -3.12 -0.48; Si 3.07 0.94 -0.36; C 1.21 -3.06 0.77; Si -0.90 2.05 2.58; N -0.20 3.21 1.56; Si 1.44 3.21 0.92; N 0.50 1.33 3.39; N -3.36 -1.08 1.58; H 0.30 0.50 3.95"}}, "barrier_to_diffusion_eV": {"r²SCAN+rVV10": 3.81, "rev-vdW-DF2": 3.85, "PBE0-D3(BJ)": 3.53, "r²SCAN": 3.82}, "the_step_across_that_top_in_r²SCAN+rVV10": {"gas's_move_Å": 5.4, "film's_largest_move_Å": 1.4, "smallest_ring_found_that_the_gas_passes_through": "Si₃B₄CN₆", "top_above_the_minima_on_its_two_sides,_at_the_relaxations'_settings_eV": [0.54, 3.82]}}, "cell 4": {"search": "The potential tried 72 windows and relaxed 38 hops among 28 sites, in 18,496 force calls. The path repeats after 10.5 Å. DFT was run at 1 of its 6 tops, and at 4 of rival paths.", "highest_top": {"energy_above_the_free_gas_eV": {"r²SCAN+rVV10": 5.74, "rev-vdW-DF2": 5.46, "PBE0-D3(BJ)": 5.55, "r²SCAN": 6.11}, "r²SCAN+rVV10": {"it_is": "a converged saddle", "zero-point_energy_above_the_free_gas's_eV": 0.03, "gas's_wavenumbers_per_cm": [170, 290], "nearest_contacts_Å": "Kr···B 2.17, Kr···H 2.27, Kr···N 2.51, Kr···H 2.57, Kr···Si 2.59, Kr···N 2.59", "gas's_Bader_charge": 0.0, "from_its_centre_to_the_untouched_film's_nearest_atom_Å": 1.6, "film's_largest_move_Å": "H 1.09", "film's_strain_energy_eV": 2.05, "film's_bonds_changed": "none", "film's_atoms_within_4_Å_of_that_centre": "B 1.48 0.91 1.31; H 0.77 -1.38 -1.63; N 1.03 -0.14 2.29; H -0.78 -2.44 0.24; Si -1.45 -0.36 -2.11; N -2.41 -0.67 -0.69; N 0.20 -1.01 -2.38; N 0.81 2.21 1.26; B 0.59 2.71 -0.11; Si 0.31 -1.76 2.21; N -1.74 1.36 -1.81; N -1.04 -2.42 1.22; N 1.51 2.32 -1.12; N 2.79 0.97 0.71; Si -2.92 1.02 -0.49; B 2.66 1.55 -0.67; N 1.54 -2.54 1.21; H 2.43 -2.06 1.31; N -0.57 3.47 -0.51; B 0.23 2.59 2.51; N -3.18 1.81 1.09; Si 1.12 -0.43 -3.71; Si -1.49 3.04 -1.95; B -3.55 -1.54 -0.74"}}, "barrier_to_diffusion_eV": {"r²SCAN+rVV10": 5.78, "rev-vdW-DF2": 5.42, "PBE0-D3(BJ)": 5.61, "r²SCAN": 5.79}, "the_step_across_that_top_in_r²SCAN+rVV10": {"gas's_move_Å": 6.4, "film's_largest_move_Å": 1.4, "smallest_ring_found_that_the_gas_passes_through": "Si₄B₃N₇", "top_above_the_minima_on_its_two_sides,_at_the_relaxations'_settings_eV": [3.72, 3.53]}}, "cell 5": {"search": "The potential tried 72 windows and relaxed 11 hops among 30 sites, in 10,828 force calls. The path repeats after 11.0 Å. DFT was run at 1 of its 1 tops, and at 2 of rival paths.", "highest_top": {"energy_above_the_free_gas_eV": {"r²SCAN+rVV10": 2.01, "rev-vdW-DF2": 2.03, "PBE0-D3(BJ)": 1.82, "r²SCAN": 2.34}, "r²SCAN+rVV10": {"it_is": "a converged saddle", "zero-point_energy_above_the_free_gas's_eV": 0.02, "gas's_wavenumbers_per_cm": [100, 220], "nearest_contacts_Å": "Kr···B 2.52, Kr···N 2.72, Kr···N 2.72, Kr···H 2.80, Kr···N 2.88, Kr···N 2.94", "gas's_Bader_charge": 0.0, "from_its_centre_to_the_untouched_film's_nearest_atom_Å": 1.85, "film's_largest_move_Å": "H 1.69", "film's_strain_energy_eV": 0.61, "film's_bonds_changed": "none", "film's_atoms_within_4_Å_of_that_centre": "B 0.02 1.64 1.91; N -1.44 1.46 1.78; N 0.29 -1.64 -2.16; H 2.09 1.05 -1.54; N 1.35 1.25 -2.21; N 0.67 0.68 2.78; H -1.90 2.00 1.06; Si 0.58 -0.10 -2.94; B -0.97 -2.25 -1.75; N -0.28 -2.07 2.29; C 1.43 -2.97 0.17; Si -0.36 -0.65 3.25; Si 1.68 -2.53 -1.59; C 0.60 3.07 1.72; N -0.99 0.52 -3.40; N -2.24 -1.70 -2.28; Si 1.42 -2.76 2.05; B 1.09 2.71 -2.33; N -0.95 -3.55 -0.93; B -1.95 1.24 3.13; Si 0.16 3.89 0.14; N 1.30 3.55 -1.10; N -1.46 3.66 -0.22; B 0.29 -3.95 -0.16; B 2.03 0.95 3.30"}}, "barrier_to_diffusion_eV": {"r²SCAN+rVV10": 2.42, "rev-vdW-DF2": 2.44, "PBE0-D3(BJ)": 2.25, "r²SCAN": 2.5}, "the_step_across_that_top_in_r²SCAN+rVV10": {"gas's_move_Å": 10.9, "film's_largest_move_Å": 0.0, "smallest_ring_found_that_the_gas_passes_through": "Si₅B₂C₂N₅", "top_above_the_minima_on_its_two_sides,_at_the_relaxations'_settings_eV": [2.44, 2.44]}}}, "notes_on_the_results": {"doubts": ["At cell 1's lowest site, the film has settled 0.04 eV below its first form, even with the gas taken out, so that energy counts from the settled film."]}, "run_times": ["r²SCAN+rVV10 relaxation and vibrations of the free gas, in VASP (1 atoms): 47 s on 16 vCPUs (AMD EPYC).", "single points in r²SCAN+rVV10, then rev-vdW-DF2, then r²SCAN, then PBE0-D3(BJ), in VASP, 17 runs (1 to 125 atoms): 177 to 1,535 s each on 16 vCPUs (AMD EPYC, Intel Xeon).", "r²SCAN+rVV10 relaxation of the film alone, in VASP, 9 runs (124 atoms): 172 to 538 s each on 16 vCPUs (AMD EPYC, Intel Xeon).", "the search for sites and paths with the learned potential PET-MAD-S 1.6, 5 runs (125 atoms): 1,016 to 3,667 s each on 16 vCPUs (AMD EPYC, Intel Xeon).", "r²SCAN+rVV10 relaxation of the gas at a site, in VASP, 12 runs (125 atoms): 149 to 717 s each on 16 vCPUs (AMD EPYC, Intel Xeon).", "r²SCAN+rVV10 search for the saddle at a top, in VASP, 12 runs (125 atoms): 323 to 805 s each on 16 vCPUs (AMD EPYC, Intel Xeon).", "r²SCAN+rVV10 relaxations from both sides of the highest top, in VASP, 5 runs (125 atoms): 876 to 2,041 s each on 16 vCPUs (AMD EPYC).", "single points in r²SCAN+rVV10, in VASP, 10 runs (124 atoms): 218 to 441 s each on 16 vCPUs (AMD EPYC, Intel Xeon).", "r²SCAN+rVV10 vibrations of the gas in the held film, in VASP, 10 runs (125 atoms): 359 to 503 s each on 16 vCPUs (AMD EPYC)."]}